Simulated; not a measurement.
{"formula": "MgAgGa6", "space_group": "Cmmm", "property": "Bader charges", "method": {"name": "r²SCAN, with Bader's analysis of the density", "program": "our DFT code", "known_error": "In our tests on over 100 crystals, our DFT code's and VASP's mean charges of an element differed by 0.01 e in the median, and by about 0.3 e at most, in perchlorates, where our DFT code's match a calculation with all the electrons."}, "notes": ["Sites are numbered by element in the order of the structure's list, and are given only where an element's atoms differ by 0.05 e or more.", "A Bader charge is not an oxidation state: in a salt it's usually smaller, and in an alloy it also counts how the atoms share the space.", "Our own script averages the atoms' charges, and gives any maximum of the density on a bond between two like atoms of a non-metal or metalloid to those atoms.", "Electrons between the atoms, as in an electride, count as an atom's unless the density has a maximum there."], "values": {"mean_charges_e": {"Mg": 1.59, "Ag": -0.42, "Ga": -0.19}, "charges_of_unlike_sites_e": {"Ga1": -0.23, "Ga2": -0.18, "Ga3": -0.17}, "mean_basin_volumes_Å3": {"Mg": 6.4, "Ag": 20.5, "Ga": 19.8}}, "structure": {"cell": {"a": 6.364, "b": 9.715, "c": 4.705}, "sites": [["Mg", "2a", 0, 0, 0], ["Ag", "2b", 0.5, 0, 0], ["Ga", "4e", 0.25, 0.25, 0], ["Ga", "4h", 0.2919, 0, 0.5], ["Ga", "4j", 0, 0.207, 0.5]], "relaxed_in": "r²SCAN", "starting_structure": "a calculated one from the Alexandria database"}, "ground_state": {"method": "r²SCAN", "program": "our DFT code", "energy_above_hull_meV_per_atom": 137, "magnetic_order": "none"}, "run_times": {"this_property": ["Our DFT code, r²SCAN single point with Bader charges (8 atoms, 672 k-points): 23 s on 4 vCPUs (AMD EPYC)."]}}